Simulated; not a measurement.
{"material": "amorphous Y₀.₇La₀.₃O₀.₉₁N₀.₃₉ on GaN", "family": "amorphous insulators on GaN and silicon carbide", "design": {"channel": "GaN", "host": "Y", "guest": "La", "share": 0.3, "nitrogen": 0.3}, "what": "band alignment of amorphous Y₀.₇La₀.₃O₀.₉₁N₀.₃₉ on GaN(0001)", "method": "The line-up is the mean of 10 stacks in r²SCAN, and the insulator's edges are the median of 6 vibrating cells in dielectric-dependent PBE0. All were quenched with the learned potential PET-MAD. The channel's edges are HSE06's, with spin–orbit coupling. The code is our DFT code, but for the channel's lattice and spin–orbit shift and the permittivity, which are VASP's. The interfaces are abrupt, with no interlayer. A stack has a gap if r²SCAN gives it over 0.3 eV at its one k-point. The others are averaged in, and the barriers are unsound if they are the majority. The optical permittivity is from r²SCAN in VASP.", "check_against_measurements": {"summary": "Barriers for holes were compared with 18 photoemission values from three groups, mostly of simple oxides on GaN. A change of insulator within one group's values was 0.63 eV off, against 1.03 eV for predicting no change, but among the metal oxides alone it was hardly better than predicting no change. Barriers for electrons failed the same check (1.6 eV off, no better than no change), and oxynitrides, the interface's own dipole and the other properties are unchecked.", "properties": {"barrier for holes": {"bar": "missed, with an error in a change of 0.63 eV, where 0.5 was allowed and predicting no change gives 1.03", "least_change_taken_as_resolved": "0.65 eV"}}, "failed": {"barrier for electrons": "an error in a change of 1.63 eV, against a bar of 0.50 and 1.60 for predicting no change"}}, "known_limit": "Against 12 measured cases on GaN and SiC, ten of this method's conduction edges were within about 0.8 eV, as often high as low. MgO's was about 3 eV too low, and that of an oxide of Al and Ti 1.5 eV too high. So a change in the barrier for electrons between insulators was no better than predicting none.", "caveats": ["By our own rule, a cell is partly crystallised if its cations' strongest Bragg peak is over half a perfect crystal's. Glassy ones have 0.15 to 0.4 of it, and some lie between.", "The hybrid's gaps of these glasses can miss those of real films by about 2 eV either way. Silica's is 9.9 eV against a measured 8.9 (Afanas'ev and Stesmans, 2000), and MgO's barriers on GaN are 2.3 eV for holes and 0.1 for electrons, against a measured 1.2 and 2.8 (Supardan and colleagues, 2019)."], "percent_of_stacks_with_a_gap": 80.0, "channel_gap_ev": 3.154, "values": {"electron_barrier_ev": 0.679, "hole_barrier_ev": -0.47, "insulator_gap_ev": 3.363, "density_g_cm3": 5.126, "optical_permittivity": 4.713}, "standard_errors_of_sampling": {"electron_barrier_ev": 0.17, "hole_barrier_ev": 0.127, "insulator_gap_ev": 0.118, "density_g_cm3": 0.057, "optical_permittivity": 0.048}, "partly_crystallised_but_counted_with_the_rest": {"stacks": "4 of 10", "cells_of_the_glass": "1 of 6"}, "definitions": "The barrier for holes is the channel's valence edge less the insulator's, and that for electrons is the insulator's conduction edge less the channel's. By our own rule, the glass's valence edge passes over one filled level for every 20 anions, which in oxides usually puts it 0.2 to 0.7 eV under the highest, and with nitrogen can put it further. Its conduction edge passes over up to as many empty levels that are spread over fewer than ten atoms.", "run_times": ["r²SCAN and HSE06 on the channel's crystal in our DFT code (4 atoms): 11 s on 16 vCPUs (Intel Xeon).", "melt, quench and vibrations of the glass with PET-MAD, 6 runs (99 atoms): 1,028 to 2,848 s each on 4 vCPUs (AMD EPYC, Intel Xeon).", "r²SCAN relaxation of the glass in our DFT code, 6 runs (99 atoms): 327 to 787 s each on 16 vCPUs (AMD EPYC, Intel Xeon).", "levels of the glass in our DFT code, once with HSE06 and twice with dielectric-dependent PBE0, 6 runs (99 atoms): 274 to 554 s each on 16 vCPUs (AMD EPYC, Intel Xeon).", "melt and quench of the insulator on the channel with PET-MAD, 10 runs (275 atoms): 1,090 to 7,419 s each on 16 vCPUs (AMD EPYC).", "r²SCAN relaxation of the stack in our DFT code, 10 runs (365 atoms): 474 to 1,886 s each on 16 vCPUs (AMD EPYC, Intel Xeon)."]}